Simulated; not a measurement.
{"formula": "Cu2SiTe3", "space_group": "Cc", "property": "spontaneous polarisation and its reversal", "method": {"name": "r²SCAN+rVV10, with a search for a non-polar structure from which the Berry phase could be followed, at 0 K", "program": "The DFT code, with our own scripts for that search", "known_error": "The error of these figures isn't known, since our tests against measurement counted no such run."}, "notes": ["Of six far references that were found, DFT was given only the two that a learned potential, PET-OMat, chose after relaxing each itself. No value here is the potential's.", "References were sought only in the crystal's primitive cell. An antipolar order that needs a larger cell wasn't tried, and could lie far lower, even below the crystal.", "The search can miss a real ferroelectric, as in our tests it did NaNO₂, which reverses by turning its groups.", "The values leave out spin–orbit coupling.", "The remaining notes are on the crystal's structure and ground state.", "The ground state's two gaps alone don't show whether spin–orbit coupling has inverted the bands.", "r²SCAN+rVV10 puts Cu's and Ag's filled d levels too high, so such a compound's gap is typically 0.6 to 1.1 eV too narrow, and can close.", "With spin–orbit coupling a gap in r²SCAN+rVV10 is usually too narrow, unless the bands are inverted, so it needn't be nearer the real one than the gap without."], "caution": "Some of these results are doubtful; see the notes after them.", "values": {"spontaneous_polarisation_μC_per_cm2": null, "switching_barrier_upper_bound_meV_per_atom": null, "polar_well_depth_upper_bound_meV_per_atom": null, "ideal_switching_field_upper_bound_MV_per_cm": null}, "structure": {"cell": {"a": 7.191, "b": 12.532, "c": 7.208, "beta": 108.97}, "sites": [["Cu", "4a", 0, 0.0851, 0], ["Cu", "4a", 0.0127, 0.2534, 0.5045], ["Si", "4a", 0.0219, 0.415, 0.0201], ["Te", "4a", 0.3799, 0.084, 0.1345], ["Te", "4a", 0.3858, 0.2481, 0.6329], ["Te", "4a", 0.391, 0.4151, 0.1265]], "relaxed_in": "r²SCAN+rVV10", "starting_structure": "a calculated one from the Materials Project"}, "ground_state": {"method": "r²SCAN+rVV10", "program": "dft", "energy_above_hull_meV_per_atom": 21, "magnetic_order": "none"}, "notes_on_the_results": {"notes": ["This run failed a check, so its figures are only in these notes, as calculated, and aren't given as values. The non-polar structure that was found is so distant that, without a firm path to it, it says little of the polar well.", "No polarisation or barrier is given. The reference is a non-polar structure halfway to the reversed crystal, but it has no gap, or one under 0.15 eV, in r²SCAN+rVV10 (whose gaps are usually too narrow). Each atom is taken straight to a nearby place of its kind in the reversed copy, so routes on which a group turns far, and most on which layers slide, aren't tried.", "Relaxed with its symmetry held, the reference has space group Immm, and came out 150 meV per atom above the crystal.", "With its own axes and origin, it has a = 3.922 Å, b = 5.489 Å and c = 11.759 Å, with Cu at 4i (0, 0, 0.3385), Si at 2a (0, 0, 0), Te at 2d (0.5, 0, 0.5) and Te at 4j (0.5, 0, 0.1699).", "The search found only far references, which take a large shear, or a shift of over 1.2 Å for some atom or 0.56 Å as a root mean square. A real crystal may well not switch by so long a route.", "The remaining notes are on the crystal's structure and ground state.", "Only estimates put some other structures of this formula higher, so one may still be lower. They rest on stored DFT results in the DFT code's r²SCAN, shifted by a fit to the scale of the DFT code's r²SCAN+rVV10. Only the shift depends on structures that a learned potential relaxed."]}, "run_times": {"this_property": ["The learned potential PET-OMat, screening of polarisation-switching paths (12 atoms, 6 paths): 33 s on 4 vCPUs (Intel Xeon).", "r²SCAN+rVV10 relaxation, 3 runs (12 atoms): from 39 s (4×4×4 k-mesh, 11 steps) to 2.9 min (4×4×4 k-mesh, 18 steps) on 4 vCPUs, summing to 4.7 min.", "r²SCAN+rVV10 relaxation (12 atoms, 360 k-points, 3 steps): 23 s on 16 vCPUs (Intel Xeon).", "r²SCAN+rVV10 relaxation (12 atoms, 140 k-points, 8 steps): 6 s on one H100 GPU.", "r²SCAN+rVV10 single point (12 atoms, 336 k-points): 60 s on 4 vCPUs (AMD EPYC 9R45).", "Together these used 31 vCPU-minutes and 6 s of an H100."]}}